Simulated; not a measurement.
{"formula": "FeSe2", "space_group": "Pnnm", "property": "surface energy and band edges", "of": {"face": "(1 0 0)", "termination": "Se, with Fe at 1.37 Å beneath it as cut"}, "method": {"name": "r²SCAN on a slab, with HSE06 for the band edges that are marked so", "program": "dft", "known_error": "In our tests on ten faces, ionisation energies were on average 0.4 eV off in HSE06 and 0.8 in r²SCAN, and up to 1.1 and 1.7 too low (MgO), and seven faces' affinities 0.3 and 0.4 eV off on average, and up to 0.9 and 1.2; the surface energy is untested."}, "notes": ["The slab has no spin, so any moment that Fe would take up at the face is left out.", "The band edges given are the crystal's own.", "Broken Se–Se bonds may be left dangling, and a face that rebonds can have a far lower energy and other band edges.", "The surface stress is rough: in our test on one face of a metal, it went from 0.8 to 1.9 N/m with the mesh and the thickness.", "The cut isn't flat, but goes round some atoms.", "The cut breaks 9.7 Fe–Se (2.36 Å) and 9.7 Se–Se (2.53 Å) bonds per nm², for the two new faces together.", "The slab is bare and stoichiometric. A learned potential (PET-OMat) chose its cut and starting positions, from which r²SCAN relaxed it, with its middle held. A reconstruction may have been missed."], "caution": "Some of these results are doubtful; see the notes after them.", "values": {"surface_energy_J_per_m2": 1.39, "ionisation_energy_eV": 5.47, "electron_affinity_eV": 4.68, "ionisation_energy_hse06_eV": 6.02, "electron_affinity_hse06_eV": 4.43, "work_function_eV": 5.4, "gap_at_face_eV": 0.0, "tensile_surface_stress_averaged_over_directions_N_per_m": 1.4, "outer_atoms_move_out_from_slab_middle_A": {"Se": -0.01}}, "structure": {"cell": {"a": 4.783, "b": 5.759, "c": 3.583}, "sites": [["Fe", "2a", 0, 0, 0], ["Se", "4g", 0.2133, 0.3697, 0]], "relaxed_in": "r²SCAN", "starting_structure": "a measured one from the Crystallography Open Database", "slab": {"atoms": 30, "thickness_A": 23.9, "surface_cell": {"a": 3.58, "b": 5.76, "gamma": 90.0}}}, "ground_state": {"method": "r²SCAN", "program": "dft", "energy_above_hull_meV_per_atom": 21, "magnetic_order": "none"}, "notes_on_the_results": {"notes": ["The face has states of its own at the Fermi level. Moments or a larger reconstruction could open a gap and lower the energy.", "The band edges in HSE06 rest on its gap for the crystal, of 1.59 eV. If this gap lies between the filled and the empty d levels of Fe, HSE06 may overstate it, since in pyrite it sets such levels over 1 eV farther apart than GW does (Zhang and Jiang, 2021, Front. Chem. 9, 747972).", "HSE06 was run on a mesh that is coarse for a slab with no gap, so its band edges are less sure.", "The remaining notes are on the crystal's structure and ground state.", "At its size, the gap in r²SCAN is typically 20 to 40% too narrow, by our tests, and can be under half the real one."]}, "run_times": {"this_property": ["The learned potential PET-OMat, first guess at the structure, which DFT may not use (6 atoms): 8 s on 4 vCPUs (AMD EPYC).", "The learned potential PET-OMat, screening and relaxations of candidate slabs, 4 runs (at most 128 atoms): from 17 s (1 face) to 3.2 min (13 faces) on 16 vCPUs, summing to 4.5 min.", "r²SCAN relaxation in a fixed cell, 7 runs (cell with vacuum): from 18 s (42 atoms, 16 k-points, 2 steps) to 81 s (30 atoms, 77 k-points, 5 steps) on 16 vCPUs (AMD EPYC), summing to 4.0 min.", "r²SCAN single point, 5 runs: from 12 s (6 atoms, 2,240 k-points) to 83 s (30 atoms, 160 k-points, cell with vacuum) on 16 vCPUs (AMD EPYC), summing to 3.5 min.", "r²SCAN single point, 7 runs: from 10 s (6 atoms, 288 k-points) to 93 s (24 atoms, 48 k-points, cell with vacuum) on 4 vCPUs (AMD EPYC), summing to 4.1 min.", "r²SCAN single point with band energies, 2 runs (cell with vacuum): 45 s (42 atoms, 25 k-points, bands at 28 k-points) and 55 s (24 atoms, 48 k-points, bands at 37 k-points) on 16 vCPUs (AMD EPYC).", "r²SCAN single point with band energies, 2 runs (6 atoms, bands at 1 k-point): 8 s (192 k-points) and 10 s (250 k-points) on 4 vCPUs (AMD EPYC).", "HSE06 single point with band energies (6 atoms, 192 k-points, bands at 8 k-points): 26 s on 16 vCPUs (AMD EPYC).", "HSE06 single point, 3 runs (cell with vacuum): from 4.3 min (18 atoms, 20 k-points) to 14 min (18 atoms, 24 k-points) on 16 vCPUs (AMD EPYC), summing to 27 min.", "Together these used 11 vCPU-hours.", "These runs were for 3 cuts of its faces together."]}}